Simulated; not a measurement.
{"formula": "ScNiP", "space_group": "Pnma", "property": "relaxed structure and formation energy", "method": {"name": "r²SCAN", "program": "dft", "known_error": "On compounds other than oxides and halides in our tests, it missed measured formation enthalpies by 0.06 eV per atom and volumes by 1.6% on average. Its competing phases and elements may have used any of our builds. Put on one zero, their energies agreed within 0.13 meV per atom in nine of ten, but about one magnetic run in fifty ended in another state."}, "notes": ["A learned potential took the relaxation's first steps, and DFT finished it. No distortion of lower symmetry was looked for, except any that an order of spins or orbitals brings, so the crystal may be unstable against one.", "The hull is built from a list of measured and predicted phases of these elements, in the same method. Most of those were relaxed by a learned potential and then loosely by DFT, which in a few left the potential's cell as it was.", "In our tests the cohesive energies of 22 transition metals missed by 0.4 eV per atom on average, and a compound carries its elements' errors in proportion.", "The formation energy is relative to hcp Sc (ferromagnetic in r²SCAN, unlike the real metal; the moments lower that metal by about 40 meV per Sc atom), ferromagnetic fcc Ni and black P (measured enthalpies usually start from red P or else from white P, which lies higher)."], "caution": "Some of these results are doubtful; see the notes after them.", "values": {"formation_energy_eV_per_atom": -1.281, "energy_above_hull_meV_per_atom": 0, "cohesive_energy_eV_per_atom": 5.3, "band_gap_eV": 0.0, "states_at_fermi_level_per_eV_per_atom": 0.05, "unenhanced_sommerfeld_coefficient_mJ_per_K2_per_mol_of_atoms": 0.12, "density_g_per_cm3": 5.39, "volume_Å3_per_atom": 13.83, "magnetic_order": "none", "dimensions_of_bonding": 3, "is_polar": false, "nearest_neighbours_Å": {"Ni–P": 2.32, "Sc–P": 2.64}, "neighbours": {"Sc": "5 P (1 at 2.64, 2 at 2.65 and 2 at 2.69 Å), 6 Ni at 2.75 to 2.98 Å and 4 Sc (2 at 3.22 and 2 at 3.29 Å) [1 more P at 3.43 Å]", "Ni": "4 P (2 at 2.32 and 2 at 2.40 Å), 2 Ni at 2.71 Å and 6 Sc at 2.75 to 2.98 Å [NiP₄ tetrahedron, angles 100 to 115°]", "P": "4 Ni (2 at 2.32 and 2 at 2.40 Å) and 5 Sc (1 at 2.64, 2 at 2.65 and 2 at 2.69 Å)"}, "lowest_mixture_of_other_formulas": [{"formula": "Sc2NiP2", "space_group": "P6_3/mmc", "share_of_atoms": 0.595, "formation_energy_eV_per_atom": -1.426, "structure_is_from": "Alexandria"}, {"formula": "Sc3Ni7P4", "space_group": "C2/m", "share_of_atoms": 0.333, "formation_energy_eV_per_atom": -0.986, "structure_is_from": "Alexandria"}, {"formula": "ScNi2", "space_group": "Fd-3m", "share_of_atoms": 0.071, "formation_energy_eV_per_atom": -0.488, "structure_is_from": "the Materials Project"}], "energy_above_that_mixture_meV_per_atom": -68}, "structure": {"cell": {"a": 6.327, "b": 3.73, "c": 7.034}, "sites": [["Sc", "4c", 0.0198, 0.25, 0.1858], ["Ni", "4c", 0.1401, 0.25, 0.5608], ["P", "4c", 0.2668, 0.25, 0.8826]], "relaxed_in": "r²SCAN", "before_relaxation": {"source": "a calculated one from the Materials Project", "space_group": "Pnma", "cell": {"a": 6.335, "b": 3.733, "c": 7.039}, "sites": [["Sc", "4c", 0.0193, 0.25, 0.1855], ["Ni", "4c", 0.1407, 0.25, 0.561], ["P", "4c", 0.2675, 0.25, 0.8826]]}}, "notes_on_the_results": {"notes": ["The states at the Fermi level are averaged over about 0.1 eV. Its bands overlap so little that this average may be what gives it most of them, so they and the Sommerfeld coefficient are only rough.", "Through its 5 P, Sc shares edges with 6 Sc and 6 Ni, and corners with 8 Sc (Sc–P–Sc 135 to 138°) and 8 Ni. Through its 4 P, Ni shares edges with 6 Sc and 2 Ni, and corners with 8 Sc and 8 Ni (Ni–P–Ni 107 to 126°).", "Another structure of this formula, one built by analogy with a form of LuNiP, in space group P6_3/mmc, lies 18 meV per atom above the crystal.", "The relaxed crystal is itself among the listed phases, one from the Materials Project, and the Materials Project or the COD lists a sample in its space group.", "No lower state came from starting with parallel spins.", "It has no gap, as the valence and conduction bands overlap, by at least 0.18 eV.", "Its bands, in r²SCAN, touch or overlap only slightly, and that functional can close a real gap."]}, "run_times": {"relaxation_and_ground_state": ["r²SCAN single point, 5 runs (12 atoms): from 10 s (224 k-points, light settings) to 19 s (540 k-points) on 4 vCPUs (AMD EPYC), summing to 74 s.", "r²SCAN relaxation (12 atoms, 224 k-points, 5 steps): 9 s on 16 vCPUs (AMD EPYC).", "r²SCAN single point with band energies, 2 runs (12 atoms, 270 k-points): 11 s (bands at 246 k-points) and 18 s (bands at 744 k-points) on 16 vCPUs (AMD EPYC).", "r²SCAN single point with band energies, 2 runs (12 atoms, 270 k-points): 11 s (bands at 7 k-points) and 12 s (bands at 29 k-points) on 4 vCPUs (AMD EPYC).", "Together these used 17 vCPU-minutes."]}}